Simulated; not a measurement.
{"formula": "C15H22O2", "space_group": "P2_1", "property": "orbital make-up of the electronic states", "method": {"name": "r²SCAN+rVV10, with Löwdin's projections of the states", "program": "our DFT code", "known_error": "In our tests on 61 crystals, our DFT code and VASP agreed within 0.05 eV on a centre and 1 point on a share nine times in ten, but another choice of orbitals often changes a share by 10 to 60% of itself, and typically moves a centre by 0.1 eV, or by 0.3 for an early metal's d and 0.7 for a metal's p."}, "notes": ["Our DFT code projects the states on free atoms' orbitals, made orthogonal by Löwdin's method, and our own script averages over energy, so counts and shares are approximate.", "A shell's centre is the mean energy of the middle 80% of its filled states, over all its element's atoms, and its marks are the means around their 10% and 90% points. Its count includes its share of the bonds, so a formally empty shell has one too.", "What a shell has below the lowest energy that is counted, as in the 2s bands of N, O and F, is left out, so its count can be short.", "Energies are from the valence-band top, and states are counted down to −12 eV. A shell may have gaps between its marks, so its centre is a mean and needn't be a level. Weight in a distant band can pull a mark far out, and the centre too.", "The shares of the highest filled and the lowest empty state are means over any states that are degenerate with them. Those within 0.3 eV can differ, since a flatter band nearby can outweigh that state.", "The rest of the states lies in shells that aren't named, such as most elements' outer s, or in no orbital, as between the atoms.", "The remaining notes are on the crystal's structure and ground state.", "In a crystal of molecules, the gap in r²SCAN+rVV10 was typically 35 to 45% narrower than by G₀W₀ in our tests."], "structure": {"cell": {"a": 8.366, "b": 6.346, "c": 12.389, "beta": 109.18}, "sites": [["C", "2a", 0.0347, 0.0014, 0.4365], ["C", "2a", 0.0445, 0.5701, 0.6868], ["C", "2a", 0.069, 0.1729, 0.1558], ["C", "2a", 0.0798, 0.7978, 0.2083], ["C", "2a", 0.0905, 0.0228, 0.2559], ["C", "2a", 0.1894, 0.7653, 0.1361], ["C", "2a", 0.191, 0.1377, 0.091], ["C", "2a", 0.2188, 0.9503, 0.4575], ["C", "2a", 0.228, 0.5, 0.7493], ["C", "2a", 0.2436, 0.9196, 0.0819], ["C", "2a", 0.2608, 0.0472, 0.3567], ["C", "2a", 0.2697, 0.2788, 0.7174], ["C", "2a", 0.321, 0.2747, 0.3827], ["C", "2a", 0.3541, 0.6557, 0.7291], ["C", "2a", 0.3503, 0.879, 0.0082], ["H", "2a", 0.0507, 0.2632, 0.8454], ["H", "2a", 0.0573, 0.6465, 0.9068], ["H", "2a", 0.046, 0.7429, 0.6781], ["H", "2a", 0.0738, 0.3382, 0.1813], ["H", "2a", 0.1112, 0.6808, 0.2771], ["H", "2a", 0.176, 0.1608, 0.7197], ["H", "2a", 0.2228, 0.6034, 0.1233], ["H", "2a", 0.2267, 0.372, 0.4028], ["H", "2a", 0.2252, 0.7776, 0.4572], ["H", "2a", 0.244, 0.5004, 0.8409], ["H", "2a", 0.2754, 0.2804, 0.6307], ["H", "2a", 0.2992, 0.0019, 0.5418], ["H", "2a", 0.2894, 0.9406, 0.9219], ["H", "2a", 0.3325, 0.8165, 0.7527], ["H", "2a", 0.3436, 0.6553, 0.639], ["H", "2a", 0.3517, 0.3469, 0.3118], ["H", "2a", 0.36, 0.9571, 0.3378], ["H", "2a", 0.3931, 0.2289, 0.7755], ["H", "2a", 0.3733, 0.7108, 0.0033], ["H", "2a", 0.4358, 0.2782, 0.4573], ["H", "2a", 0.4834, 0.6116, 0.7788], ["H", "2a", 0.4725, 0.9587, 0.0409], ["O", "2a", 0.0369, 0.4927, 0.4927], ["O", "2a", 0.2378, 0.2835, 0.0433]], "relaxed_in": "r²SCAN+rVV10", "starting_structure": "a measured one from the Crystallography Open Database"}, "values": {"filled_shells": {"C 2p": {"electrons_per_atom": 2.9, "centre_eV": -4.59, "lower_mark_eV": -8.3, "upper_mark_eV": -1.8}, "H 1s": {"electrons_per_atom": 0.7, "centre_eV": -4.8, "lower_mark_eV": -9.4, "upper_mark_eV": -2.3}, "O 2p": {"electrons_per_atom": 4.6, "centre_eV": -3.37, "lower_mark_eV": -6.7, "upper_mark_eV": -0.2}}, "shares_within_0.3_eV_of_the_valence_band_top_percent": {"O 2p": 59, "C 2p": 34, "H 1s": 4, "the rest": 3}, "shares_within_0.3_eV_of_the_conduction_band_bottom_percent": {"C 2p": 70, "O 2p": 20, "H 1s": 6, "the rest": 4}, "shares_of_the_highest_filled_state_percent": {"O 2p": 60, "C 2p": 34, "H 1s": 3, "the rest": 3}, "shares_of_the_lowest_empty_state_percent": {"C 2p": 71, "O 2p": 18, "H 1s": 6, "the rest": 5}}, "ground_state": {"method": "r²SCAN+rVV10", "program": "our DFT code", "energy_above_hull_meV_per_atom": 118, "magnetic_order": "none"}, "notes_on_the_results": {"notes": ["The remaining notes are on the crystal's structure and ground state.", "Its volume ends 6% smaller than in the measured structure from which it began. The calculation leaves out thermal and zero-point expansion."]}, "run_times": {"this_property": ["Our DFT code, r²SCAN+rVV10 single point with density of states (78 atoms, 48 k-points, 315-point k-mesh for the density of states): 3.0 min on 16 vCPUs (AMD EPYC)."]}}